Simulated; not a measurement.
{"formula": "Sr2TiO3F2", "space_group": "P4/nmm", "property": "self-trapping of a carrier as a small polaron", "of": {"carrier": "electron"}, "method": {"name": "r²SCAN supercell at one k-point, searched from several distortions in PBEsol, with the carrier's self-interaction avoided by taking its energy from an orbital of the distorted, neutral cell and its forces from a run with a twentieth of it, and corrected for the cell's size", "program": "VASP 6.6.1, with our DFT code for the permittivities, and pydefect 0.10.1 for the correction", "known_error": "In 34 cases in oxides and halides, of which only three were free holes, it agreed with measurement on whether a carrier traps itself."}, "notes": ["The remaining notes are on the crystal's structure and ground state.", "The gap in r²SCAN is typically 20 to 30% too narrow, by our tests."], "caution": "Some of these results are doubtful; see the notes after them.", "values": {"trapping_energy_eV": null}, "structure": {"origin_choice": 2, "cell": {"a": 3.778, "c": 15.694}, "sites": [["Sr", "2c", 0.25, 0.25, 0.0967], ["Sr", "2c", 0.25, 0.25, 0.3966], ["Ti", "2c", 0.25, 0.25, 0.7372], ["O", "2c", 0.25, 0.25, 0.8484], ["O", "4f", 0.75, 0.25, 0.2948], ["F", "2a", 0.75, 0.25, 0], ["F", "2c", 0.25, 0.25, 0.5566]], "relaxed_in": "r²SCAN", "starting_structure": "a calculated one from the Materials Cloud three-dimensional crystals database, as copied in the data set Massive Atomic Diversity"}, "ground_state": {"method": "r²SCAN", "program": "our DFT code", "energy_above_hull_meV_per_atom": 75, "magnetic_order": "none"}, "notes_on_the_results": {"notes": ["The supercell has 128 atoms, and its images lie 10.7 Å apart. In that cell, at one mean-value k-point, away from Γ, VASP relaxed two starting distortions with PBEsol, and then with r²SCAN the two lowest that stayed localised. In r²SCAN, at that k-point, the undistorted cell's lowest empty orbital is 96% on Ti, counting only what lies within spheres about the atoms, which would miss much of it if it is s-like. The electron's level is the energy of the lowest empty orbital of the distorted, neutral cell.", "The numbers below aren't settled, and the electron may not be trapped at all, since it is spread over many atoms, and bound only by the correction for the cell's size.", "The electron traps itself, and gains 0.25 eV over a free one at the conduction-band bottom. Its level lies 0.75 eV below that edge, and the distortion costs 0.50 eV of that. In this small cell the electron is on the verge of spreading out, so these numbers are for the lowest-energy structure in which it stayed localised. The true polaron may be a little wider, with a slightly different energy, and its level's depth is less certain than usual.", "24% of its orbital is on one Ti, with 70% in all on seven more Ti, up to 7.6 Å away. The first Ti's 5 bonds to O, of 1.75 to 1.95 Å, lengthen by 0.02 Å.", "These energies already include pydefect's correction for the cell's small size, mostly for the ions' polarisation beyond it. It lowers the electron's energy by 0.33 eV and deepens its level by 0.67 eV, but those parts depend on the supercell, and only the totals belong to the crystal. The correction uses a high-frequency permittivity of 3.0 to 3.6 by axis, and a static permittivity of 10 to 22 by axis.", "The other starting structure left the electron on and around one Ti (one with 5 O neighbours) but with another distortion, 0.14 eV higher.", "Hopping barrier: not settled, since at a hop's midpoint the carrier spreads too far for this cell to show whether it is still bound."]}, "run_times": {"this_property": ["Our DFT code, r²SCAN single point (16 atoms, 36 k-points): 7 s on 4 vCPUs (AMD EPYC).", "Our DFT code, r²SCAN DFPT Γ-point phonons, permittivity and Born charges with their ground state (16 atoms, 36 k-points, further k-points of its own for the field's response): 26 s on 16 vCPUs (AMD EPYC).", "pydefect, finite-size charge corrections, 5 runs: 3 to 6 s each on 4 vCPUs, summing to 23 s."]}}